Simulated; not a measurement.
{"formula": "Cs2MnAuSe4", "space_group": "Amm2", "property": "effective masses", "method": {"name": "r²SCAN+rVV10 without spin–orbit coupling or phonons, as the bare bands' conductivity masses, averaged over each edge's carriers at 300 K", "program": "The DFT code and BoltzTraP2 26.3.1", "known_error": "We have no test on magnets or on bands as narrow as its holes', whose masses depend strongly on the functional, and whose real carriers often hop as small polarons."}, "notes": ["A carrier's mass is the harmonic mean over directions.", "The distance to the next band is the least at one k-point, among the states within 0.1 eV of the edge.", "The moments are held in their order, which a real crystal may have lost at 300 K. Another order, even of nearly the same energy, can halve or double a heavy mass.", "The remaining notes are on the crystal's structure and ground state.", "Without a U, the gap in r²SCAN+rVV10 of a compound with moments on an open d shell can be several times too narrow.", "r²SCAN+rVV10 can choose the wrong magnetic order, or give one to a crystal that really has none."], "structure": {"cell": {"a": 7.185, "b": 6.25, "c": 14.577}, "sites": [["Cs", "2a", 0, 0, 0], ["Cs", "2b", 0.5, 0, 0.3425], ["Mn", "2a", 0, 0, 0.6764], ["Au", "2b", 0.5, 0, 0.6725], ["Se", "4c", 0.2413, 0, 0.5596], ["Se", "4c", 0.2471, 0, 0.7888]], "relaxed_in": "r²SCAN+rVV10", "starting_structure": "a calculated one from the Open Quantum Materials Database"}, "values": {"electron_mass_mₑ": 0.61, "electron_masses_by_direction_mₑ": {"along a": 0.26, "along c": 1.8, "along b": 2.1}, "electron_density_of_states_mass_mₑ": 0.93, "effective_density_of_conduction_states_at_300_K_per_cm3": 2.2e+19, "distance_to_the_next_conduction_band_of_its_spin_eV": 0.37, "hole_mass_mₑ": 4.6, "hole_masses_by_direction_mₑ": {"along b": 2.8, "along a": 4.3, "along c": 17}, "hole_density_of_states_mass_mₑ": 5.8, "effective_density_of_valence_states_at_300_K_per_cm3": 3.5e+20, "distance_to_the_next_valence_band_of_its_spin_eV": 0.0}, "ground_state": {"method": "r²SCAN+rVV10", "program": "dft", "energy_above_hull_meV_per_atom": 109, "magnetic_order": "antiferromagnetic"}, "notes_on_the_results": {"notes": ["The magnetic cell is twice as large as the crystal's primitive cell. That folds the bands, so the next band can be the same one, brought from another wavevector."]}, "run_times": {"this_property": ["r²SCAN+rVV10 single point with band energies, 7 runs (16 atoms, 80 k-points, spin-polarised): from 53 s (bands at 1 k-point) to 5.0 min (bands at 252 k-points) on 16 vCPUs (Intel Xeon), summing to 22 min.", "BoltzTraP2, band interpolation and Boltzmann transport (16 atoms, 16 bands, 546 irreducible k-points): 13 s on 4 vCPUs (AMD EPYC).", "Together these used 5.9 vCPU-hours."]}}